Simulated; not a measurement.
{"material": "amorphous Zr₇₆Al₂₄ oxide", "nominal_atomic_percent": {"Al": 8.33, "O": 65.28, "Zr": 26.39}, "how_its_cells_were_made": "The learned potential PET-MAD-S 1.6 cooled 6 melts of about 98 atoms (starting temperature 3400 to 4100 K) at 76 to 240 K/ps, with its pressure corrected to DFT's, to 45% of their starting temperature, and then to 300 K in a few ps. VASP, in r²SCAN+rVV10 without spin, then relaxed each glass's atoms and volume at 0 K. Springs kept the hot anions from pairing. So fast a quench leaves more disorder than a real glass has, and the composition may really crystallise or unmix.", "cells": 6, "density": {"method": "The volume that VASP's r²SCAN+rVV10 gave after the learned potential's quench.", "known_error": "It was 4% from the measured density (root mean square) in 45 oxide glasses and dense films.", "g_per_cm3": 5.04}, "thermal_conductivity": {"method": "Calculated by the harmonic theory of Allen and Feldman, in r²SCAN+rVV10 without spin, by our plane-wave PAW DFT code. That relaxed each cell's atoms again at its volume, to 0.003 eV/Å, and found its force constants by perturbation theory, at 500 eV and Γ. They were interpolated to 4×4×4 wavevectors, with the long-ranged forces of the Born charges. A mode's diffusivity sums its couplings to the others by the heat flux, and we gave that sum's delta function a Gaussian's standard deviation of 1.2 to 1.3 meV, which is four spacings of the lower half of the modes. The modes have Bose–Einstein statistics, and the structure is frozen at every temperature. Anharmonicity, the long free paths of sound waves, any electrons' heat and a film's interfaces are left out.", "known_error": "It usually reads low, and it failed its check on films. For about 55 bulk oxide glasses at room temperature, it gave a median 0.8 of the measured value, and 0.65 to 1.1 for eight in ten. About a quarter of those were measured as diffusivities, which we multiplied by our own heat capacities. For 19 oxide and nitride films the median was 0.8 too, but that range was 0.5 to 1.6, and it predicted the changes between one laboratory's films no better than assuming none. In–Zn and In–Ga–Zn oxides read 0.45 to 0.75, and no oxide of Hf or Zr could be checked. Other temperatures are nearly unchecked, and the cold values can be much lower still, as Si₃N₄'s was at 100 K.", "numerical_tests": "In tests on three to fourteen oxide cells each, other k-points, a higher cutoff or HSE06 moved the value at 300 K by under 2%. Twice the atoms moved Al₂O₃'s by 2%, and SiO₂'s by −1 ± 8%. VASP's force constants, with our own sum, agreed within 3% in two cells.", "at_300_k_w_per_m_k": 1.03, "its_standard_error_over_the_cells": 0.02, "by_cell_at_300_k_w_per_m_k": {"1": 1.01, "2": 1.07, "3": 1.04, "4": 1.04, "5": 0.968, "6": 1.06}, "thermal_diffusivity_at_300_k_mm2_per_s": 0.412, "by_temperature_w_per_m_k": {"100 K": 0.469, "150 K": 0.683, "200 K": 0.841, "250 K": 0.953, "300 K": 1.03, "400 K": 1.13, "500 K": 1.19, "600 K": 1.22}}, "minimum_thermal_conductivity": {"method": "Cahill and Pohl's formula, for comparison, with the speeds of sound from Voigt's averages of VASP's r²SCAN+rVV10 elastic constants. For those a learned potential proposed how the ions follow a strain.", "known_error": "For about 75 oxides and nitrides, the value at 300 K was a median 1.0 times the measured one, and 0.7 to 1.6 for eight in ten. Such cells' Young's moduli average about a fifth under the measured ones, so the speeds are probably a tenth low.", "longitudinal_and_transverse_speeds_km_per_s": [5.99, 3.19], "at_300_k_w_per_m_k": 1.1, "at_high_temperature_w_per_m_k": 1.3}, "thermodynamics": {"method": "Our harmonic sums over the same r²SCAN+rVV10 modes of our DFT code, at constant volume.", "known_error": "They weren't checked against measurements. They leave out anharmonicity, expansion, the glass transition and the configurational entropy.", "heat_capacity_j_per_g_k": {"100 K": 0.179, "150 K": 0.29, "200 K": 0.38, "250 K": 0.447, "300 K": 0.497, "400 K": 0.561, "500 K": 0.597, "600 K": 0.619}, "vibrational_entropy_at_300_k_j_per_k_and_mole_of_atoms": 17.5, "zero_point_energy_mev_per_atom": 73.0}, "vibrations": {"method": "Our sums over the same harmonic r²SCAN+rVV10 modes and Allen–Feldman diffusivities of our DFT code, with the cells pooled. A participation ratio is 1 where all atoms share a mode's energy equally.", "known_error": "They weren't checked against measurements. In four cells of various glasses, VASP's wavenumbers agreed within about 5 cm⁻¹ (root mean square). So small a cell describes the lowest band poorly, and overstates a localised mode's participation ratio.", "columns": ["per cent of the modes", "their mean diffusivity in mm²/s", "per cent of the conductivity at 300 K", "their mean participation ratio at Γ", "per cent of the infrared intensity at Γ, by the Born charges of every cell"], "by_wavenumber_per_cm": {"0 to 50": [0.9, 1.341, 3.9, 0.15, 0.1], "50 to 100": [4.3, 0.701, 9.8, 0.28, 0.8], "100 to 150": [7.6, 0.544, 13.3, 0.31, 1.5], "150 to 200": [8.5, 0.487, 12.9, 0.36, 3.3], "200 to 250": [8.6, 0.445, 11.5, 0.43, 5.4], "250 to 300": [8.7, 0.394, 9.8, 0.44, 9.6], "300 to 350": [8.0, 0.35, 7.6, 0.46, 11.0], "350 to 400": [7.8, 0.334, 6.6, 0.44, 13.3], "400 to 450": [7.8, 0.341, 6.3, 0.41, 13.1], "450 to 500": [7.3, 0.326, 5.2, 0.4, 11.3], "500 to 550": [6.8, 0.304, 4.2, 0.37, 9.5], "550 to 600": [5.4, 0.263, 2.6, 0.32, 5.8], "600 to 650": [4.1, 0.268, 1.8, 0.29, 3.6], "650 to 700": [4.0, 0.291, 1.7, 0.3, 4.4], "700 to 750": [3.8, 0.275, 1.4, 0.27, 2.5], "750 to 800": [3.1, 0.234, 0.8, 0.2, 2.2], "800 to 850": [2.1, 0.182, 0.4, 0.1, 1.4], "850 to 900": [0.8, 0.107, 0.1, 0.06, 0.8], "900 to 950": [0.3, 0.08, 0.0, 0.03, 0.4]}}, "dielectric_response": {"method": "Perturbation theory in r²SCAN+rVV10 by our DFT code, on a shifted 2×2×2 mesh, with the ions' part from the harmonic modes at Γ. One soft mode can dominate that part in a cell, so these are medians over every cell.", "known_error": "These weren't themselves checked against measurements. In 356 oxide cells both constants were a median 2% above those of a method in VASP, whose static constant erred by about 25% against measured oxides. That one was 1.6 to 1.8 times too high for five of nine films with much La or Zr, and only 0.4 to 0.6 of the four highest measured constants, those of Nb₂O₅, SrTa₂O₆, LaLuO₃ and a bismuth borate.", "electronic_dielectric_constant": 4.35, "static_dielectric_constant": 20.5, "mean_born_charges_e": {"Al": 3.01, "O": -2.43, "Zr": 5.06}}, "notes_on_the_results": {"remarks": ["1 of the 6 melts showed Bragg peaks at first, and ended amorphous only when cooled again, faster."]}, "run_times": ["r²SCAN+rVV10 relaxation, perturbation theory with a field and Allen–Feldman sums in our DFT code, 6 runs (98 atoms): 418 to 535 s each on 16 vCPUs (AMD EPYC)."]}